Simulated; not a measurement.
{"title": "Surface group's replacement, on hydroxylated β-Ga₂O₃(010), with 5.8 terminal OH and 5.8 bridging OH per nm²: phenol replaces a surface OH with OPh, releasing H₂O", "sort": "surface group's replacement", "process": "Steps of this sort occur in a surface's treatment before or during atomic layer deposition. These molecules and this surface are one of many combinations that were calculated for comparison, and need not be a working process.", "equation": "OH* + phenol → OPh* + H₂O", "notation": "A star marks what is bound to the surface.", "surface": "hydroxylated β-Ga₂O₃(010), with 5.8 terminal OH and 5.8 bridging OH per nm²", "molecules": ["phenol", "H₂O, water"], "series": [{"series": "on several surfaces: phenol replaces a surface OH with OPh, releasing H₂O", "what_changes": "the surface", "here": "hydroxylated β-Ga₂O₃(010), with 5.8 terminal OH and 5.8 bridging OH per nm²"}, {"series": "on hydroxylated β-Ga₂O₃(010), with 5.8 terminal OH and 5.8 bridging OH per nm²: HY replaces a surface OH with Y, releasing H₂O", "what_changes": "the molecule HY", "here": "phenol"}], "method": {"slab": "The slab was cut from the bulk crystal, with 6 planes, of which the lowest 2 are held. Water was split on it, at places that were sought with the learned potential PET-MAD and ranked in r²SCAN+rVV10. Its back has the same ending, which is held too. The cell has r²SCAN+rVV10's own lattice constants. For this record DFT relaxed all but the 64 held atoms of the slab's 168 (Ga₄₈H₃₂O₈₈), in a periodic cell of 11.59 by 12.21 Å at 104° (1.37 nm²) that is 30 Å high.", "dft": "Plane-wave PAW DFT in our DFT code, with a cutoff of 540 eV (around which the plane waves fade out), the Γ point alone, Gaussian smearing of 0.01 eV and a dipole correction. Each gas is one molecule in a box, at the same cutoff. Structures were converged on r²SCAN+rVV10's own forces, to 0.03 eV/Å unless a doubt says otherwise, by our optimiser, in which a learned potential only chooses the next point. Each energy is then a single point with a search for lower electronic states, magnetic ones included. The values in HSE06-D3(BJ), rev-vdW-DF2, RPBE and ωB97M-V are such single points on r²SCAN+rVV10's structures, and not those methods' own minima or saddles. RPBE has no dispersion term, so can put a state that dispersion binds, as it does a large adsorbed molecule, far too high.", "search": "Paths were searched with the potential PET-MAD (PET-MAD-S 1.6, learned from r²SCAN without spin), with D3(BJ) added. From 8 choices of reacting atoms it relaxed 224 poses with the bonds half made, tried to climb from 32 of them to saddles, and drove the bonds from 20 other starts, and found 35 paths, repeats included. The choices were of these sorts: in place of an OH bonded to one Ga, with the molecule's hydrogen going straight to the OH; in place of an OH bonded to one Ga, with the molecule's proton passed on by an OH bonded to one Ga; at a Ga atom bonded to five O, beside an OH bonded to one Ga, with the molecule's hydrogen going straight to the OH; in place of an OH bonded to one Ga, with the molecule's proton passed on by an OH bonded to two Ga. A second learned potential made 182 further searches for saddles and relaxed 200 poses of the adsorbed gas. 6 of the lowest paths were then tried in DFT. The record gives one that runs downhill from the gas if there is one, and otherwise the lowest, preferring those without side reactions. Each saddle has a negative curvature in DFT, and was followed down on both sides. A lower path, or another reaction altogether, may exist. Any barrier between the gas and the path's start wasn't searched for in DFT.", "zero_point_terms": "They are harmonic, from the vibrations of 11 atoms at and around the reacting bonds, with all the others held. Each is for r²SCAN+rVV10's own states, and needn't suit a method whose value is between others. None is given for a value whose free molecule isn't wholly among those atoms.", "warnings": "The optimiser's points go through the program's interface for dynamics, which can warn of a trajectory's energy whenever the search jumps to an unrelated structure. A real change of electronic state at a given structure shows against its single point, and is then listed as a doubt."}, "known_errors": ["This sort of step hasn't been checked against measurements. Where 17 of our saddles' energies from the gas were set against experiments, mostly for small molecules on silicon and metals, r²SCAN+rVV10 was off by 0.38 eV on average (70% of their mean size), and too low in 16. On the same structures the error was 0.30 eV (55%) in rev-vdW-DF2, 0.28 eV (51%) in RPBE.", "In 97 random steps of this kind, searched with one potential, a second search with twice the tries found a path more than 0.1 eV lower, or one with no barrier, in 16, where barriers averaged 0.9 eV. Three slower ones hadn't ended, and neither search can find a mechanism that wasn't among its routes.", "On our structures, mostly of non-metals, VASP's single points repeated 133 of r²SCAN+rVV10's barriers to 0.008 eV on average (1% of their mean size), and 159 reaction energies to 0.012 eV (1%). A finer k-mesh moved such values by under 0.01 eV on average (under 1%), and by 0.17 eV at most.", "Energies are electronic ones, extrapolated to no smearing, with no zero-point, thermal or entropy terms and no spin–orbit coupling. They hold for this slab and coverage, and the slab's size wasn't varied for this case."], "doubts": ["Some of these results are doubtful; see the notes after them."], "reacting_bonds": {"site_and_mechanism": "in place of an OH bonded to one Ga, with the molecule's hydrogen going straight to the OH", "bonds_to_form": ["H176–O155", "Ga127–O169"], "bonds_to_break": ["O169–H176"], "bonds_free_to_break_or_stay": ["Ga127–O155"]}, "outcome": "One saddle was found on the path. The path's largest rise is from the adsorbed complex to the products apart.", "values": [{"quantity": "barrier", "definition": "The energy of the saddle less that of the adsorbed complex. The path itself starts 0.19 eV above the latter, and no barrier between those two was calculated.", "eV": {"r²SCAN+rVV10": 0.61, "HSE06-D3(BJ)": 0.59, "rev-vdW-DF2": 0.57, "RPBE": 0.62, "ωB97M-V": 0.7}, "agreement": "The slab's 4 methods with dispersion span 0.13 eV, or 21% of r²SCAN+rVV10's value.", "zero_point_term_to_add_eV": {"r²SCAN+rVV10": -0.12}}, {"quantity": "saddle's energy from the gas", "definition": "The energy of the saddle less that of the reactants apart. It's negative where the saddle lies below the gas's level.", "eV": {"r²SCAN+rVV10": -0.5, "HSE06-D3(BJ)": -0.45, "rev-vdW-DF2": -0.33, "RPBE": 0.71, "ωB97M-V": -0.43}, "agreement": "The slab's 4 methods with dispersion agree on the sign, and span 0.17 eV, or 34% of r²SCAN+rVV10's value. RPBE, without dispersion, has the opposite sign to r²SCAN+rVV10."}, {"quantity": "reverse barrier", "definition": "The energy of the saddle less that of the path's end.", "eV": {"r²SCAN+rVV10": 0.21, "HSE06-D3(BJ)": 0.2, "rev-vdW-DF2": 0.16, "RPBE": 0.09, "ωB97M-V": 0.27}, "agreement": "The slab's 4 methods with dispersion span 0.11 eV, or 52% of r²SCAN+rVV10's value.", "zero_point_term_to_add_eV": {"r²SCAN+rVV10": -0.11}}, {"quantity": "largest rise", "definition": "Each method's own largest rise from one state to a later one, between the reactants and the products, among the states that it calculated. In r²SCAN+rVV10 it's from the adsorbed complex to the products apart.", "eV": {"r²SCAN+rVV10": 0.92, "HSE06-D3(BJ)": 0.77, "rev-vdW-DF2": 0.75, "RPBE": 0.71, "ωB97M-V": 0.88}, "agreement": "The slab's 4 methods with dispersion span 0.17 eV, or 18% of r²SCAN+rVV10's value.", "zero_point_term_to_add_eV": {"r²SCAN+rVV10": -0.12}}, {"quantity": "adsorption energy", "definition": "The energy of the adsorbed complex less that of the reactants apart. It's negative where the gas binds, before it reacts. Only places near the reacting sites were searched.", "eV": {"r²SCAN+rVV10": -1.12, "HSE06-D3(BJ)": -1.03, "rev-vdW-DF2": -0.9, "RPBE": 0.09, "ωB97M-V": -1.13}, "agreement": "The slab's 4 methods with dispersion agree on the sign, and span 0.23 eV, or 21% of r²SCAN+rVV10's value. RPBE, without dispersion, has the opposite sign to r²SCAN+rVV10."}, {"quantity": "reaction energy", "definition": "The energy of the products apart less that of the reactants apart. It's negative where the step releases energy. The surface after was relaxed from this path's end, and may not be in its lowest form.", "eV": {"r²SCAN+rVV10": -0.19, "HSE06-D3(BJ)": -0.27, "rev-vdW-DF2": -0.15, "RPBE": 0.23, "ωB97M-V": -0.25}, "agreement": "The slab's 4 methods with dispersion agree on the sign, and span 0.12 eV, or 63% of r²SCAN+rVV10's value. RPBE, without dispersion, has the opposite sign to r²SCAN+rVV10."}, {"quantity": "reaction energy to the lowest product found", "definition": "The same equation's energy, to the lowest product of a separate search over sites and conformers, which a learned potential proposed and DFT relaxed. No path to that product was calculated. This case's series take this value. Its route or site, before it relaxed: in place of an OH bonded to one Ga, with the molecule's proton passed on by an OH bonded to two Ga. In it Ga127 is bonded to O169, O107, O129, O135 and O112; O135 is bonded to H176, Ga109 and Ga127; O169 is bonded to C170 and Ga127; H176 is bonded to O135. It's the lower of the two in r²SCAN+rVV10, but in RPBE the product of the plain reaction energy lies lower.", "eV": {"r²SCAN+rVV10": -0.39, "HSE06-D3(BJ)": -0.43, "rev-vdW-DF2": -0.31, "RPBE": 0.29, "ωB97M-V": -0.46}, "agreement": "The slab's 4 methods with dispersion agree on the sign, and span 0.15 eV, or 38% of r²SCAN+rVV10's value. RPBE, without dispersion, has the opposite sign to r²SCAN+rVV10."}, {"quantity": "reaction energy before anything leaves", "definition": "The energy of the path's end less that of the reactants apart.", "eV": {"r²SCAN+rVV10": -0.72, "HSE06-D3(BJ)": -0.65, "rev-vdW-DF2": -0.49, "RPBE": 0.62, "ωB97M-V": -0.7}, "agreement": "The slab's 4 methods with dispersion agree on the sign, and span 0.23 eV, or 32% of r²SCAN+rVV10's value. RPBE, without dispersion, has the opposite sign to r²SCAN+rVV10."}, {"quantity": "desorption energy of what leaves", "definition": "The energy of the products apart less that of the path's end. It includes the surface's relaxation afterwards, and no barrier to it was searched for.", "eV": {"r²SCAN+rVV10": 0.52, "HSE06-D3(BJ)": 0.38, "rev-vdW-DF2": 0.33, "RPBE": -0.39, "ωB97M-V": 0.45}, "agreement": "The slab's 4 methods with dispersion agree on the sign, and span 0.19 eV, or 37% of r²SCAN+rVV10's value. RPBE, without dispersion, has the opposite sign to r²SCAN+rVV10.", "zero_point_term_to_add_eV": {"r²SCAN+rVV10": -0.11}}], "rate_constants": {"about": "log₁₀ of rates in s⁻¹ over one saddle at one site, by harmonic transition-state theory. Each takes its method's energies, and r²SCAN+rVV10's quantum vibrations of the atoms that the zero-point terms cover, with those under 50 cm⁻¹ raised to that. The spread is that of the methods with dispersion. It isn't the whole error, since tunnelling, other paths, anharmonic motion and the other atoms' entropy are left out. None is given where a barrier is too low for the theory, or from a molecule that the method binds by under 3kT. They haven't been checked against measurements, and aren't rates of growth or etching.", "tables": [{"of": "From the adsorbed complex over the saddle. The molecule can desorb instead, so this doesn't rank gases by how readily they react. The products lie above this saddle, so the whole step can be far slower.", "rates": [{"celsius": 100, "log10_per_second": {"r²SCAN+rVV10": 6.1, "HSE06-D3(BJ)": 6.4, "rev-vdW-DF2": 6.7, "RPBE": null, "ωB97M-V": 4.9}, "spread_in_decades": 1.8}, {"celsius": 200, "log10_per_second": {"r²SCAN+rVV10": 7.5, "HSE06-D3(BJ)": 7.8, "rev-vdW-DF2": 8.0, "RPBE": null, "ωB97M-V": 6.6}, "spread_in_decades": 1.4}, {"celsius": 300, "log10_per_second": {"r²SCAN+rVV10": 8.5, "HSE06-D3(BJ)": 8.7, "rev-vdW-DF2": 8.8, "RPBE": null, "ωB97M-V": 7.7}, "spread_in_decades": 1.1}, {"celsius": 400, "log10_per_second": {"r²SCAN+rVV10": 9.1, "HSE06-D3(BJ)": 9.3, "rev-vdW-DF2": 9.5, "RPBE": null, "ωB97M-V": 8.5}, "spread_in_decades": 1.0}]}, {"of": "Backwards from the path's end over the saddle. The molecule can desorb instead, so this doesn't rank gases by how readily they react.", "rates": [{"celsius": 100, "log10_per_second": {"r²SCAN+rVV10": 11.2, "HSE06-D3(BJ)": 11.3, "rev-vdW-DF2": 11.9, "RPBE": null, "ωB97M-V": 10.3}, "spread_in_decades": 1.6}, {"celsius": 200, "log10_per_second": {"r²SCAN+rVV10": 11.5, "HSE06-D3(BJ)": 11.6, "rev-vdW-DF2": 12.1, "RPBE": null, "ωB97M-V": 10.8}, "spread_in_decades": 1.3}, {"celsius": 300, "log10_per_second": {"r²SCAN+rVV10": 11.7, "HSE06-D3(BJ)": 11.8, "rev-vdW-DF2": null, "RPBE": null, "ωB97M-V": 11.1}}, {"celsius": 400, "log10_per_second": {"r²SCAN+rVV10": 11.8, "HSE06-D3(BJ)": 11.9, "rev-vdW-DF2": null, "RPBE": null, "ωB97M-V": 11.4}}]}]}, "states": {"about": "All of these are r²SCAN+rVV10's, unless a key names another method. An atom's number is its place in the cell, and a bonded neighbour is any atom within about 1.3 times the sum of the covalent radii, which at a saddle can be a mere contact. Energies count from the surface before the step, with any arriving gas far away. An imaginary wavenumber is from DFT's curvature along a direction that the optimiser's model gave, so its size is a lower limit. Stiff vibrations are the harmonic ones above 1300 cm⁻¹, of the atoms around the reacting bonds alone. A slab's gap and edges are those of the whole thin slab at its k-points, surface states and underside included, so they aren't the material's own. Where a molecule has no bound empty level, its LUMO is a state of its box. The dipole is the whole cell's, and is positive where its positive end is on top.", "in_order": [{"state": "the surface before the step", "is": "a minimum", "lengths_Å": {"Ga127–O155": 1.86}, "stiff_vibrations_per_cm": [3320, 3829], "bonded_neighbours_Å": {"Ga127": "O155 1.86, O129 1.88, O107 1.88, O135 1.94, O112 2.06", "O155": "H161 0.96, Ga127 1.86"}, "bader_charges_e": {"Ga127": 2.0, "O155": -1.25}, "gap_eV": {"r²SCAN+rVV10": 3.46, "HSE06-D3(BJ)": 4.69}, "band_edges_from_the_vacuum_eV": {"r²SCAN+rVV10": {"highest_filled": -6.92, "lowest_empty": -3.46}, "HSE06-D3(BJ)": {"highest_filled": -7.78, "lowest_empty": -3.09}}, "dipole_e_Å": -0.04}, {"state": "the arriving gas", "is": "a molecule of C₆H₆O", "lengths_Å": {"O169–H176": 0.96}, "stiff_vibrations_per_cm": [1321, 1420, 3810], "bonded_neighbours_Å": {"O169": "H176 0.96, C170 1.36", "H176": "O169 0.96"}, "bader_charges_e": {"O169": -1.15, "H176": 0.58}, "homo_lumo_gap_eV": {"r²SCAN+rVV10": 4.66, "HSE06-D3(BJ)": 5.45}}, {"state": "the adsorbed complex", "is": "a minimum off the path, the lowest that was found with the gas whole, which may lie at another site", "energy_eV": -1.12, "lengths_Å": {"O169–H176": 0.99, "O169–Ga126": 2.16, "H176–O135": 1.78}, "stiff_vibrations_per_cm": [1438, 3019, 3330, 3824], "bonded_neighbours_Å": {"Ga126": "O154 1.90, O131 1.90, O106 1.90, O138 1.98, O114 2.09, O169 2.16", "O135": "H147 1.00, Ga109 1.89, Ga127 2.00", "O169": "H176 0.99, C170 1.38, Ga126 2.16", "H176": "O169 0.99"}, "bader_charges_e": {"Ga126": 2.03, "O135": -1.3, "O169": -1.23, "H176": 0.64, "sum over the atoms from the gas": 0.03}, "gap_eV": {"r²SCAN+rVV10": 3.18, "HSE06-D3(BJ)": 4.02}, "dipole_e_Å": 0.21, "other_bonds_since_the_reactants": "Ga126–O169 formed"}, {"state": "the path's start", "is": "a minimum", "energy_eV": -0.93, "lengths_Å": {"H176–O155": 1.93, "Ga127–O169": 3.48, "O169–H176": 0.98, "Ga127–O155": 1.87}}, {"state": "the saddle", "is": "a saddle", "energy_eV": -0.5, "lengths_Å": {"H176–O155": 1.2, "Ga127–O169": 2.09, "O169–H176": 1.22, "Ga127–O155": 2.07}, "angles_deg": {"O169–H176–O155": 144, "Ga127–O155–H176": 75, "H176–O169–Ga127": 74, "O155–Ga127–O169": 67}, "imaginary_wavenumber_per_cm": 748, "stiff_vibrations_per_cm": [1337, 1409, 1741, 3276, 3680], "bonded_neighbours_Å": {"Ga127": "O129 1.88, O107 1.93, O135 1.94, O112 2.01, O155 2.07, O169 2.09", "O155": "H161 0.97, H176 1.20, Ga127 2.07", "O169": "H176 1.22, C170 1.35, Ga127 2.09", "H176": "O155 1.20, O169 1.22"}, "bader_charges_e": {"Ga127": 2.04, "O155": -1.26, "O169": -1.27, "H176": 0.64}, "gap_eV": {"r²SCAN+rVV10": 2.52, "HSE06-D3(BJ)": 3.33}, "dipole_e_Å": 0.0}, {"state": "the path's end", "is": "a minimum", "energy_eV": -0.72, "lengths_Å": {"H176–O155": 0.97, "Ga127–O169": 1.9, "O169–H176": 2.08, "Ga127–O155": 2.19}, "stiff_vibrations_per_cm": [1363, 1617, 3103, 3302, 3663], "bonded_neighbours_Å": {"Ga127": "O169 1.90, O129 1.90, O135 1.95, O107 1.98, O112 2.01, O155 2.19", "O155": "H176 0.97, H161 1.00, Ga127 2.19", "O169": "C170 1.33, Ga127 1.90", "H176": "O155 0.97"}, "bader_charges_e": {"Ga127": 2.06, "O155": -1.26, "O169": -1.29, "H176": 0.63}, "gap_eV": {"r²SCAN+rVV10": 1.91, "HSE06-D3(BJ)": 2.71}, "dipole_e_Å": -0.08}, {"state": "the surface after the step", "is": "a minimum", "lengths_Å": {"Ga127–O169": 1.89}, "stiff_vibrations_per_cm": [1328, 3219], "bonded_neighbours_Å": {"Ga127": "O107 1.87, O129 1.87, O169 1.89, O135 1.94, O112 2.03", "O169": "C170 1.35, Ga127 1.89"}, "bader_charges_e": {"Ga127": 2.0, "O169": -1.25}, "gap_eV": {"r²SCAN+rVV10": 2.21, "HSE06-D3(BJ)": 3.05}, "band_edges_from_the_vacuum_eV": {"r²SCAN+rVV10": {"highest_filled": -5.69, "lowest_empty": -3.47}, "HSE06-D3(BJ)": {"highest_filled": -6.15, "lowest_empty": -3.1}}, "dipole_e_Å": -0.06}, {"state": "the leaving gas", "is": "a molecule of H₂O", "lengths_Å": {"H176–O155": 0.96}, "stiff_vibrations_per_cm": [1642, 3811, 3913], "bonded_neighbours_Å": {"O155": "H176 0.96, H161 0.96", "H176": "O155 0.96"}, "bader_charges_e": {"O155": -1.14, "H176": 0.57}, "homo_lumo_gap_eV": {"r²SCAN+rVV10": 7.22, "HSE06-D3(BJ)": 7.97}}]}, "structures": {"about": "Positions in Å of the reacting groups and the atoms that hold them, with the vacuum along +z. The slab is periodic in its plane, so two bonded atoms may be printed a cell apart. The minima and saddles are r²SCAN+rVV10's.", "the path's start": "O107 4.40 7.84 14.05; O112 7.06 7.94 14.17; Ga127 5.57 7.84 15.53; O129 5.85 9.70 15.57; O135 5.88 5.91 15.59; O155 4.75 7.51 17.17; H161 4.46 8.31 17.62; O169 7.24 7.06 18.48; C170 7.79 5.87 18.83; C171 8.99 5.90 19.55; C172 9.59 4.72 19.94; C173 9.03 3.48 19.61; C174 7.84 3.45 18.89; C175 7.22 4.64 18.50; H176 6.35 6.96 18.10; H177 9.43 6.86 19.78; H178 10.52 4.75 20.50; H179 9.50 2.56 19.92; H180 7.39 2.50 18.62; H181 6.28 4.61 17.96", "the saddle": "O107 4.43 7.82 14.08; O112 7.06 7.94 14.16; Ga127 5.64 7.86 15.59; O129 5.80 9.74 15.51; O135 5.81 5.93 15.64; O155 4.16 7.70 17.02; H161 3.57 8.47 17.02; O169 6.38 7.98 17.54; C170 7.26 7.43 18.40; C171 8.11 8.28 19.12; C172 9.03 7.75 20.02; C173 9.12 6.38 20.21; C174 8.27 5.53 19.51; C175 7.34 6.05 18.61; H176 5.17 7.84 17.64; H177 8.02 9.35 18.97; H178 9.68 8.42 20.57; H179 9.83 5.97 20.92; H180 8.31 4.46 19.68; H181 6.68 5.39 18.06", "the path's end": "O107 4.46 7.82 14.14; O112 7.07 7.94 14.16; Ga127 5.73 7.86 15.66; O129 5.80 9.76 15.48; O135 5.77 5.91 15.65; O155 3.96 7.91 16.95; H161 3.37 8.65 16.65; O169 6.50 8.03 17.39; C170 7.30 7.43 18.26; C171 8.10 8.24 19.09; C172 8.95 7.69 20.03; C173 9.03 6.31 20.19; C174 8.22 5.49 19.40; C175 7.37 6.04 18.45; H176 4.46 8.19 17.73; H177 8.03 9.32 18.97; H178 9.56 8.34 20.65; H179 9.69 5.87 20.93; H180 8.24 4.42 19.54; H181 6.75 5.39 17.85"}, "notes_on_the_results": {"doubts": ["In the adsorbed complex, from which the barrier counts, the gas is bonded to Ga126 and not to the reacting site. It binds there by 1.12 eV in r²SCAN+rVV10, so much of that value may be its release, and not the reaction's own barrier."]}, "run_times": ["search for the step's paths with the learned potential PET-MAD and D3(BJ) (181 atoms): 8,631 s on 16 vCPUs (AMD EPYC).", "first guesses at the step's saddles with the learned potential PET-MAD and D3(BJ) (181 atoms): 672 s on 16 vCPUs (AMD EPYC).", "searches for saddles and their ends with a learned potential, and not DFT, 3 runs (181 atoms): 49 to 705 s each on one shared H100.", "turning groups about their bonds, with no energies: 5 s on 4 vCPUs (AMD EPYC).", "relaxations with a learned potential, and not DFT, 2 runs (178 to 181 atoms): 58 to 75 s each on one shared H100.", "checks of the proposed structures with the learned potential PET-MAD and D3(BJ), 2 runs (181 atoms): 43 to 448 s each on 8 vCPUs (AMD EPYC).", "r²SCAN+rVV10 relaxation in our DFT code, with the learned potential PET-MAD choosing the steps, 10 runs (168 to 181 atoms): 45 to 397 s each on 16 vCPUs (AMD EPYC, Intel Xeon).", "r²SCAN+rVV10 single point in our DFT code, with a search for lower electronic states, 13 runs (168 to 181 atoms): 86 to 479 s each on 16 vCPUs (AMD EPYC, AMD EPYC 9755, Intel Xeon).", "r²SCAN+rVV10 relaxation of a molecule in our DFT code, with the learned potential PET-MAD choosing the steps, 2 runs (3 to 13 atoms): 13 to 36 s each on 8 vCPUs (AMD EPYC).", "r²SCAN+rVV10 single point of a molecule in our DFT code, with a search for lower electronic states, 2 runs (3 to 13 atoms): 15 to 88 s each on 8 vCPUs (AMD EPYC 9755).", "r²SCAN+rVV10 search for saddles and their ends in our DFT code, with the learned potential PET-MAD choosing the steps (181 atoms): 1,751 s on 16 vCPUs (Intel Xeon).", "search for the lowest product with the learned potential PET-MAD and D3(BJ) (181 atoms): 793 s on 16 vCPUs (AMD EPYC).", "rev-vdW-DF2 single point in our DFT code, with a search for lower electronic states, 2 runs (168 to 178 atoms): 69 to 84 s each on 16 vCPUs (AMD EPYC).", "RPBE single point in our DFT code, with a search for lower electronic states, 2 runs (168 to 178 atoms): 55 to 71 s each on 16 vCPUs (AMD EPYC, Intel Xeon).", "HSE06-D3(BJ) single point in our DFT code, with a search for lower electronic states (178 atoms): 19 s on one H100.", "ωB97M-V single point in our DFT code, with a search for lower electronic states (178 atoms): 38 s on one H100.", "rev-vdW-DF2 single point of a molecule in our DFT code, with a search for lower electronic states, 2 runs (3 to 13 atoms): 9 to 60 s each on 8 vCPUs (AMD EPYC, Intel Xeon).", "RPBE single point of a molecule in our DFT code, with a search for lower electronic states, 2 runs (3 to 13 atoms): 5 to 18 s each on 8 vCPUs (AMD EPYC).", "HSE06-D3(BJ) single point of a molecule in our DFT code, with a search for lower electronic states, 2 runs (3 to 13 atoms): 9 to 37 s each on 8 vCPUs (AMD EPYC, Intel Xeon).", "ωB97M-V single point of a molecule in our DFT code, with a search for lower electronic states, 2 runs (3 to 13 atoms): 27 to 106 s each on 8 vCPUs (AMD EPYC).", "HSE06-D3(BJ) single point in our DFT code, with a search for lower electronic states (168 atoms): 19 s on one H200.", "ωB97M-V single point in our DFT code, with a search for lower electronic states (168 atoms): 32 s on one H200.", "rev-vdW-DF2 single points on 4 structures in our DFT code, with a search for lower electronic states (181 atoms): 264 s on 16 vCPUs (AMD EPYC).", "RPBE single points on 4 structures in our DFT code, with a search for lower electronic states (181 atoms): 638 s on 16 vCPUs (Intel Xeon).", "HSE06-D3(BJ) single points on 4 structures in our DFT code, with a search for lower electronic states (181 atoms): 76 s on one H100.", "ωB97M-V single points on 4 structures in our DFT code, with a search for lower electronic states (181 atoms): 197 s on one H100.", "r²SCAN+rVV10 force constants by finite differences in our DFT code, 5 runs (168 to 181 atoms): 842 to 2,390 s each on 16 vCPUs (AMD EPYC, Intel Xeon).", "r²SCAN+rVV10 force constants by finite differences in our DFT code, 2 runs (3 to 13 atoms): 30 to 141 s each on 8 vCPUs (AMD EPYC, Intel Xeon)."]}